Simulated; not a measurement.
{"material": "amorphous Si₇₆Ca₂₄ oxide", "family": "silicate glasses and oxynitrides", "design": {"base": "Si", "second": "Ca", "second_percent": 24, "third": null, "third_percent": 0, "fourth": null, "fourth_percent": 0, "nitrogen": 0}, "nominal_atomic_percent": {"Ca": 8.7, "O": 63.77, "Si": 27.54}, "method": "One cell of this glass, which learned potentials quenched from the melt and DFT then relaxed. One cell's values scatter about the glass's. Springs kept the hot anions from pairing. So fast a quench leaves more disorder than a real glass has, and the composition may really crystallise or unmix. VASP then calculated the cells in r²SCAN+rVV10 at one k-point, without spin. A cell counts as relaxed if no force is over 0.15 eV/Å. A learned potential proposes how the ions follow a strain or a field, and directions in which it slides are pinned. That can leave one cell's modulus a fifth too high. The moduli are Voigt's averages, an upper bound. Neighbours are counted within 1.32 times the cation's usual distance to its three nearest anions, and their means are over the cations. The mean bond length averages each kind of bond's median. The formation energy is from the elements' crystals and molecules, whose runs had their own cutoff and k-meshes, with no correction. The electrons' responses are plain r²SCAN's. The spectrum is of independent electrons on a finer mesh, with the empty bands raised by HSE06's shift. Tauc's line is fitted where α is 30,000 to 200,000 per cm, and no gap is given where it ends well below the cells' lowest transitions. The index is at 633 nm, from ε∞ in a finite field, with that spectrum's dispersion.", "check_against_measurements": {"summary": "Against measurements on dense films and bulk glasses of oxides and oxynitrides, this method's mean error, and its root-mean-square error in a change, were: density 1% low and 5% (45 cases); Young's modulus 18% low and 21% (29 cases); index 1% high and 3% (34 cases); dielectric constant κ 3% low and 37% (76 cases); Tauc gap 13% low and 23% (31 cases, and 1 with no value). Over amorphous materials of all sorts, they were 1% high and 2% for 50 bond lengths, and 1% high and 13% for 53 coordination numbers. No formation energy or thermal conductivity was compared.", "properties": {"density": {"bar": "met", "least_change_taken_as_resolved": "12%"}, "Young's modulus": {"bar": "missed, with an error in a change of 21% (23% among films), against a bar of 11% and 64% for predicting no change", "least_change_taken_as_resolved": "26%"}, "refractive index": {"bar": "missed, with an error in a change of 4.1% among films, against a bar of 3.5% and 19% for predicting no change", "least_change_taken_as_resolved": "7%"}, "dielectric constant κ": {"bar": "missed, with an error in a change of 37% (45% among films), against a bar of 15% and 90% for predicting no change", "least_change_taken_as_resolved": "57%"}, "Tauc gap": {"bar": "missed, with an error in a change of 23%, against a bar of 9% and 39% for predicting no change", "least_change_taken_as_resolved": "26%"}, "mean bond length": {"bar": "missed, with an error in a change of 2.7% among films, against a bar of 2% and 22% for predicting no change", "least_change_taken_as_resolved": "4%"}, "mean coordination number": {"bar": "missed, with an error in a change of 13% (15% among films), against a bar of 10% and 69% for predicting no change", "least_change_taken_as_resolved": "17%"}}}, "atoms_in_the_cell": {"Ca": 9, "O": 65, "Si": 28}, "density_g_per_cm3": 2.613, "youngs_modulus_gpa": 66.53, "mean_coordination": 4.486, "mean_bond_length_angstrom": 1.885, "formation_energy_ev_per_atom": -3.085, "static_dielectric_constant": 6.313, "refractive_index": 1.571, "tauc_gap_ev": 6.693, "bulk_modulus_gpa": 46.439, "shear_modulus_gpa": 26.375, "electronic_dielectric_constant": 2.434, "hse06_gap_between_levels_at_gamma_ev": 5.673, "failures": [], "structure_from_the_learned_potential": {"cubic_cell_side_angstrom": 11.207, "positions_angstrom": {"Ca": [[4.186, 7.717, 3.65], [10.282, 8.734, 1.606], [5.892, 10.572, 6.893], [10.036, 5.16, 6.413], [0.162, 8.314, 5.032], [7.921, 7.862, 3.723], [5.008, 7.874, 10.321], [7.643, 2.176, 4.991], [0.396, 1.655, 5.755]], "O": [[4.842, 7.559, 5.86], [5.957, 9.224, 3.498], [2.048, 8.688, 7.9], [10.796, 4.338, 8.249], [1.846, 5.88, 3.554], [9.153, 9.606, 7.746], [6.819, 1.489, 7.097], [3.999, 2.389, 3.239], [2.351, 9.022, 4.269], [2.351, 3.205, 1.378], [9.126, 0.413, 2.181], [4.865, 2.362, 0.8], [9.723, 9.596, 3.665], [6.083, 6.278, 3.408], [0.362, 1.188, 1.905], [11.088, 10.851, 8.9], [0.824, 10.515, 5.871], [9.732, 1.738, 0.063], [2.47, 5.285, 11.152], [1.304, 9.945, 1.304], [5.194, 0.417, 4.539], [2.507, 11.191, 8.589], [3.843, 2.309, 5.815], [2.514, 0.554, 4.432], [9.489, 6.323, 10.809], [10.062, 8.722, 10.09], [3.728, 8.374, 1.238], [7.109, 1.491, 11.061], [7.072, 8.358, 7.039], [8.578, 3.335, 6.601], [5.638, 3.972, 4.918], [5.897, 6.345, 8.142], [3.491, 10.302, 6.36], [0.446, 6.894, 9.221], [0.807, 6.312, 5.924], [9.619, 3.062, 2.327], [6.945, 3.834, 8.657], [9.279, 7.721, 5.746], [6.802, 6.806, 10.82], [3.114, 6.677, 9.128], [1.179, 7.46, 1.443], [10.62, 6.985, 3.186], [7.073, 2.725, 2.232], [0.836, 1.999, 8.415], [9.19, 7.018, 8.23], [8.051, 5.027, 1.252], [0.395, 4.989, 1.578], [7.578, 11.111, 4.203], [0.685, 3.826, 5.142], [7.969, 4.44, 3.884], [2.257, 4.153, 8.765], [2.046, 8.629, 10.454], [8.682, 1.991, 8.93], [9.757, 1.057, 4.67], [4.694, 4.776, 9.827], [4.602, 9.539, 8.58], [4.737, 4.157, 7.363], [0.584, 3.516, 10.618], [7.058, 6.01, 5.824], [2.971, 0.698, 1.55], [8.367, 7.689, 1.564], [1.321, 0.755, 10.749], [8.672, 10.862, 10.056], [6.048, 0.337, 2.029], [3.145, 4.878, 5.435]], "Si": [[2.255, 10.3, 5.204], [4.29, 3.872, 5.872], [0.718, 3.572, 8.979], [9.748, 10.042, 9.183], [10.033, 1.649, 1.641], [1.151, 0.592, 9.165], [1.402, 4.238, 0.586], [3.183, 9.874, 7.919], [6.146, 10.775, 3.455], [8.705, 8.158, 7.143], [2.213, 8.585, 0.875], [3.125, 5.136, 9.683], [1.838, 7.697, 9.147], [3.538, 2.206, 1.705], [9.19, 11.092, 3.757], [8.523, 1.25, 10.324], [10.087, 7.137, 9.586], [0.67, 6.295, 2.511], [3.878, 1.393, 4.493], [1.559, 5.18, 5.079], [5.665, 4.773, 8.518], [1.48, 0.34, 1.077], [8.071, 6.514, 0.503], [6.295, 1.72, 1.214], [8.22, 3.901, 2.339], [7.73, 2.661, 7.787], [6.59, 5.224, 4.451], [6.068, 7.063, 6.675]]}}, "structure_relaxed_by_dft": {"cubic_cell_side_angstrom": 11.16, "positions_angstrom": {"Ca": [[4.15, 7.663, 3.635], [10.236, 8.716, 1.618], [5.871, 10.567, 6.846], [9.999, 5.15, 6.34], [0.158, 8.286, 5.05], [7.896, 7.795, 3.716], [5.008, 7.864, 10.276], [7.598, 2.178, 4.97], [0.376, 1.667, 5.746]], "O": [[4.758, 7.527, 5.856], [5.923, 9.159, 3.498], [2.026, 8.665, 7.826], [10.727, 4.356, 8.204], [1.852, 5.877, 3.554], [9.17, 9.534, 7.673], [6.798, 1.508, 7.076], [3.971, 2.437, 3.242], [2.311, 8.998, 4.206], [2.343, 3.205, 1.342], [9.121, 0.367, 2.174], [4.868, 2.379, 0.798], [9.671, 9.532, 3.698], [6.023, 6.225, 3.388], [0.398, 1.189, 1.917], [11.051, 10.791, 8.927], [0.809, 10.487, 5.851], [9.74, 1.647, 0.048], [2.412, 5.308, 11.09], [1.307, 9.91, 1.283], [5.157, 0.424, 4.493], [2.5, 0.004, 8.512], [3.826, 2.276, 5.829], [2.477, 0.577, 4.383], [9.466, 6.238, 10.77], [9.99, 8.654, 10.057], [3.715, 8.319, 1.221], [7.106, 1.501, 11.007], [7.031, 8.343, 6.975], [8.543, 3.353, 6.555], [5.634, 3.913, 4.918], [5.866, 6.351, 8.134], [3.48, 10.275, 6.288], [0.435, 6.862, 9.147], [0.846, 6.309, 5.943], [9.589, 3.03, 2.303], [6.947, 3.843, 8.656], [9.24, 7.606, 5.719], [6.788, 6.765, 10.747], [3.105, 6.651, 9.044], [1.151, 7.434, 1.443], [10.557, 6.953, 3.209], [7.055, 2.67, 2.27], [0.8, 1.997, 8.376], [9.094, 6.965, 8.212], [7.986, 4.971, 1.235], [0.376, 4.966, 1.601], [7.532, 11.067, 4.184], [0.672, 3.836, 5.122], [7.948, 4.431, 3.874], [2.239, 4.124, 8.732], [2.029, 8.585, 10.39], [8.693, 1.997, 8.878], [9.702, 1.063, 4.667], [4.67, 4.763, 9.824], [4.588, 9.501, 8.516], [4.741, 4.15, 7.364], [0.538, 3.516, 10.573], [6.987, 5.986, 5.811], [3.005, 0.702, 1.57], [8.349, 7.628, 1.56], [1.389, 0.791, 10.706], [8.58, 10.792, 9.953], [6.025, 0.295, 1.985], [3.151, 4.841, 5.421]], "Si": [[2.228, 10.274, 5.151], [4.288, 3.837, 5.882], [0.685, 3.568, 8.935], [9.706, 9.972, 9.138], [10.018, 1.614, 1.633], [1.157, 0.601, 9.132], [1.369, 4.239, 0.58], [3.171, 9.843, 7.846], [6.107, 10.713, 3.43], [8.657, 8.094, 7.1], [2.197, 8.541, 0.861], [3.103, 5.126, 9.638], [1.827, 7.667, 9.07], [3.539, 2.229, 1.7], [9.148, 11.034, 3.764], [8.509, 1.232, 10.257], [10.032, 7.067, 9.542], [0.657, 6.275, 2.522], [3.846, 1.406, 4.473], [1.574, 5.175, 5.077], [5.66, 4.776, 8.527], [1.515, 0.351, 1.08], [8.043, 6.457, 0.495], [6.281, 1.7, 1.207], [8.189, 3.866, 2.335], [7.72, 2.681, 7.759], [6.552, 5.186, 4.437], [6.004, 7.05, 6.654]]}}, "run_times": ["melt and quench on the learned potential PET-MAD-S 1.6 (with VASP's single points, to correct its pressure), 6 runs (99 to 102 atoms): 4,184 to 11,567 s each on 4 vCPUs (AMD EPYC, Intel Xeon).", "r²SCAN+rVV10 relaxation in VASP, 6 runs (99 to 102 atoms): 287 to 3,941 s each on 16 vCPUs (AMD EPYC, Intel Xeon).", "r²SCAN response to a field in VASP, 4 runs (100 to 102 atoms): 1,080 to 2,523 s each on 16 vCPUs (AMD EPYC, Intel Xeon).", "r²SCAN response to a field in VASP (again, by damped steps, as the Born charges had missed their sum rule), 2 runs (102 atoms): 1,259 to 2,587 s each on 16 vCPUs (AMD EPYC, Intel Xeon).", "r²SCAN+rVV10 force constants in VASP, 4 runs (100 to 102 atoms): 637 to 745 s each on 16 vCPUs (AMD EPYC, Intel Xeon).", "r²SCAN+rVV10 elastic constants in VASP, 6 runs (99 to 102 atoms): 782 to 1,673 s each on 16 vCPUs (AMD EPYC, Intel Xeon).", "HSE06 levels in VASP, 4 runs (100 to 102 atoms): 142 to 242 s each on 16 vCPUs (AMD EPYC, Intel Xeon).", "r²SCAN optical spectrum in VASP, 4 runs (100 to 102 atoms): 709 to 1,102 s each on 16 vCPUs (AMD EPYC, Intel Xeon)."]}